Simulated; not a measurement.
{"formula": "YAgSi2", "space_group": "Cmcm", "property": "electric field gradients and quadrupole couplings", "method": {"name": "r²SCAN", "program": "dft", "known_error": "In our tests on 74 crystals, 83 quadrupole couplings of various elements lay typically 10% from the measured ones, and within 25% four times in five, though small ones can be far off."}, "notes": ["The gradients are for atoms at rest. Vzz is the tensor's principal value of largest size. A site's number counts its element's sites in the structure's order."], "caution": "Some of these results are doubtful; see the notes after them.", "structure": {"cell": {"a": 4.101, "b": 17.503, "c": 4.162}, "sites": [["Y", "4c", 0, 0.0952, 0.25], ["Ag", "4c", 0, 0.7514, 0.25], ["Si", "4c", 0, 0.3379, 0.25], ["Si", "4c", 0, 0.4683, 0.25]], "relaxed_in": "r²SCAN", "starting_structure": "a calculated one from the Alexandria database"}, "values": {"sites": {"Y": {"Vzz_1e21_V_per_m2": -0.82, "asymmetry": 0.36}, "Ag": {"Vzz_1e21_V_per_m2": -2.75, "asymmetry": 0.47, "Vzz_axis": "along b"}, "Si1": {"Vzz_1e21_V_per_m2": 1.62, "asymmetry": 0.04}, "Si2": {"Vzz_1e21_V_per_m2": 2.47, "asymmetry": 0.12}}}, "ground_state": {"method": "r²SCAN", "program": "dft", "energy_above_hull_meV_per_atom": 13, "magnetic_order": "none"}, "notes_on_the_results": {"notes": ["By Löwdin's projections, Ag's d orbitals hold 9.74 electrons, and dxy + dx²−y² − (dxz + dyz)/2 − dz² is +0.02, with z along the axis of Vzz. These counts move charge from anions to cations, so they compare only between sites with like neighbours, and to about 0.03 electron. A positive imbalance makes Vzz more positive, but uneven p orbitals, which aren't counted, often outweigh it.", "At Y, Si1 and Si2, a coarser mesh of k-points may change the gradient by up to a quarter, or by 0.04 × 10²¹ V/m² where it is small."]}, "run_times": {"this_property": ["r²SCAN single point with electric field gradients, 2 runs (8 atoms): 9 s (1,296 k-points) and 13 s (2,700 k-points) on 16 vCPUs (AMD EPYC).", "r²SCAN single point (8 atoms, 576 k-points): 21 s on 4 vCPUs (AMD EPYC).", "Together these used 7.3 vCPU-minutes."]}}